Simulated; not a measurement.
{"fragment": "Si2H6", "formula": "Si2H6", "covered_by": "Cl*, 14 in the cell, or 9.1 a nm²", "face": "NbSi₂(10-12)", "about": "Part of a network of reactions for the thermal atomic layer deposition of NbSi2 on itself. The slab was cut from the crystal at rev-vdW-DF2's lattice (a = 4.810, c = 6.607 Å), and is 7.6 Å thick, with its lowest 52% of atoms held and Si outermost. In rev-vdW-DF2 it had the lowest surface energy, by only 1 to 3%, of 24 endings of 6 low-index faces that aren't polar, each in its smallest cell, at chemical potentials midway between those of the film's equilibria with its two neighbouring solids. In rev-vdW-DF2's tests of this slab with Cl, CO and an adatom, a finer k-mesh than the energies' moved an energy of adsorption by up to 0.006 eV (0.5%), a wider cell (where the site was the same) by 0.01 eV (1.0%), and more held layers by 0.03 eV (2.5%), where the percentages are of those energies' mean size.", "method": "Plane-wave PAW DFT in our DFT code. rev-vdW-DF2 made the structures and vibrations, from starts that learned potentials proposed, and r²SCAN+rVV10, optB88-vdW and RPBE are single points on those structures. optB88-vdW is close kin to rev-vdW-DF2, so their agreement shows little. RPBE has no dispersion, so it binds large fragments too weakly, to the slab and to each other. A star marks what is adsorbed. Energies are electronic, with no zero-point energy unless they say so. PET-MAD ran with D3 dispersion. The slab is Nb27Si60, with its lowest 45 atoms held, in a cell of 1.53 nm² by 27.5 Å, with a dipole correction. Its k-mesh is 2×2 shifted for structures and 3×3 shifted for energies, which are extrapolated from a Gaussian smearing of 0.2 eV. Each energy had a search for lower electronic states. rev-vdW-DF2's also tested for a magnet, and the other methods have spin only where it found one. In a bond or a structure the slab's atoms are marked (s) and the layer's (l), and z is from the slab's highest atom under the layer alone. Atoms count as bonded within 1.22 times the sum of their covalent radii plus 0.1 Å, and hollows of different stacking aren't told apart. Wavenumbers are with the slab held still, so by the reduced mass the stretch of a bond to one of its atoms is too low, by up to about half where that atom is much the lighter. The layer is held still too, so the stretch of a heavy atom's bond to one of its light atoms can be several times too low. The layer's copies are spectators, and whatever the equation names is added to them. Every structure has that same count, which stay whole on the slab but are arranged anew, and its energy is taken against the layer alone, as its own search arranged it, which needn't be the lowest way. What is added can squeeze the spectators into the rest of a small cell, which can cost more than on a wide face at this coverage. Only a metal atom that is added, bare or in a complex, may bond to spectators, and not if one of its ligands is their like. Any other bond to one counts as another species, and so as another step. Whether such a layer would form, or last at a process's temperature, isn't tested here.", "the_layer_alone_in_rev-vdW-DF2": {"copies_by_their_bonds": {"Cl to 1 Nb and 1 Si": 9, "Cl to 1 Si": 4, "Cl to 2 Nb": 1}, "it_rebuilds_the_face": "It moves atoms of the slab by up to about 1.6 Å."}, "known_errors": ["Against 9 binding energies of H, O and small molecules on Ru, Rh and Ir, derived from measurements, the mean absolute error was 0.33 eV (29% of the mean size) in rev-vdW-DF2, 0.49 (43%) in r²SCAN+rVV10, 0.33 (29%) in optB88-vdW and 0.29 (25%) in RPBE. In rev-vdW-DF2, all of them were too strong. RPBE's error is mostly that of NH₃ and two alkanes, which it binds too weakly or not at all. In rev-vdW-DF2, 7 differences between them of over 0.2 eV (0.61 on average) were 25% off, and 100% had the right sign. So rev-vdW-DF2 missed our pass mark (0.2 eV and 25%, with differences under 50% off and 85% right in sign). Trends between faces are barely tested. No measured case had a halogen, a precursor or a large ligand, or was on Mo or a compound.", "That check is of clean faces. Among spectators only two values were checked, water's binding among O on Ru and CO's barrier to burning among O on Rh (with 0.44 of a layer, against the measured 0.5), and the mean absolute error was 0.18 eV (20% of the mean size) in rev-vdW-DF2, 0.33 (37%) in r²SCAN+rVV10, 0.18 (21%) in optB88-vdW and 0.27 (30%) in RPBE. These are too few for a pass.", "A lower arrangement may exist. A fragment that is no step's reactant has seldom had such a start.", "Of 161 random states and tops on covered faces, a search twice as long from another seed found one lower by over 0.1 eV for 29 (18%), by 1.12 eV at most, and only a higher one for 25. It found one for 1 of the 2 that had none.", "In 14 random cases with no spin in the narrower cells, VASP's r²SCAN+rVV10 gave the saddles' heights over their two ends within 0.008 eV of this program's on average (1.0% of their mean size), and 0.04 eV at worst."], "search": "The learned potential PET-MAD relaxed 112 starts, and then 96 changes to the lowest. The starts brought the free molecule down onto the layer or into a hole in it, or took its poses from the clean face, so a lower form may lie behind a barrier. Some were set aside, as it broke up (10 starts); it bonded to a spectator (3 starts); a spectator rose out of contact with the slab (2 starts); one of the slab's atoms left its site (2 starts). Another learned potential relaxed the lowest again. DFT relaxed 6 of the proposed structures.", "reaction": "Si2H6(g) → Si2H6*", "its_energy_eV": {"covered": {"rev-vdW-DF2": -0.32, "r²SCAN+rVV10": -0.31, "optB88-vdW": -0.44, "RPBE": 0.22, "range": "0.66 eV, 205% of their mean size (0.13 eV without RPBE)", "signs": "differ, but only by RPBE's"}, "clean": {"rev-vdW-DF2": -0.98, "r²SCAN+rVV10": -1.0, "optB88-vdW": -0.82, "RPBE": -0.14}}, "rise_from_the_clean_face_eV": {"rev-vdW-DF2": 0.65, "r²SCAN+rVV10": 0.69, "optB88-vdW": 0.38, "RPBE": 0.35, "range": "0.34 eV, 66% of their mean size (0.31 eV without RPBE)", "signs": "agree"}, "entrance": {"about": "A rough estimate of what it costs to get through the layer. PET-MAD pressed the molecule through the layer onto the slab and lifted it off in several ways, and DFT relaxed only the highest point of the lowest one or two, with the height of its centre held and springs that keep its bonds from stretching far, which can raise it. A point whose layer then moved by over 0.8 Å is passed over, so the easiest way in may be lower. It lay 2.1 Å from the slab. That is no saddle, it includes any rearranging of the layer, and the factor has no entropy.", "above_the_free_molecule_eV": {"r²SCAN+rVV10": 1.89, "RPBE": 2.74, "signs": "agree"}, "°C": [200, 300, 400], "log10_Boltzmann_factor": {"rev-vdW-DF2": [-16.0, -13.2, -11.2], "r²SCAN+rVV10": [-20.1, -16.6, -14.2], "optB88-vdW": [-15.9, -13.2, -11.2], "RPBE": [-29.2, -24.1, -20.5], "range": [13.3, 10.9, 9.3], "range_without_RPBE": [4.2, 3.4, 3.0]}}, "in_rev-vdW-DF2": {"bonded": "it lies clear of the slab", "bonded_on_the_clean_face": "Si to 2 Nb and 1 Si; H to 1 Nb (×2)", "bonds_to_the_slab_Å": "none, and the nearest contact is 3.84 Å", "own_bonds_Å": {"Si1–H2": 1.49, "Si1–H3": 1.5, "Si1–H4": 1.49, "Si1–Si5": 2.35, "Si5–H6": 1.49, "Si5–H7": 1.5, "Si5–H8": 1.49}, "bader_charge_e": 0.02, "bader_charges_e": {"Si1": 1.93, "H2": -0.65, "H3": -0.65, "H4": -0.64, "Si5": 1.95, "H6": -0.64, "H7": -0.65, "H8": -0.65}, "work_function_eV": {"the_layer_alone": 5.29, "with_it": 5.27}, "wavenumbers_cm-1": "24 42 53 61 83 121 160 377 393 419 607 613 812 888 906 913 922 926 2135 2146 2150 2150 2161 2163", "to_the_nearest_spectators_Å": ["H7–Cl(l) 2.96", "H4–Cl(l) 3.44", "H6–Cl(l) 3.46"], "structure_Å": "Si1 0.00 0.00 4.08; H2 0.24 -0.43 5.50; H3 0.59 1.36 3.90; H4 0.72 -0.95 3.18; Si5 -2.30 0.05 3.63; H6 -2.84 -1.32 3.40; H7 -2.57 0.88 2.41; H8 -3.03 0.68 4.77; Cl(l) -0.70 2.20 0.54; Cl(l) 1.73 -3.11 0.70; Cl(l) -1.59 -3.94 1.51"}, "notes": ["Si2H6* is bound differently on the clean face (Si to 2 Nb and 1 Si; H to 1 Nb (×2)), so the two faces' values are of unlike states."], "doubts": ["Some of these results are doubtful; see the notes after them."], "notes_on_the_results": {"doubts": ["Si2H6*, with the layer, moves an atom of the slab by about 1.51 Å, so it doesn't simply lie on the face as that was cut.", "In rev-vdW-DF2 1 of 6 starts of Si2H6* didn't stay as they were. The lowest of those became SiH3SiH2* + H*, 0.41 eV above the given state, which may be short-lived.", "On PET-MAD 13 of 112 starts of Si2H6* broke up, so it may split where it reaches the slab, as most of those starts put it in a ready hole in the layer. Its state is only the lowest that stayed whole.", "In rev-vdW-DF2 2 of 4 starts of Si2H6* on the clean face didn't stay as they were. The lowest of those became SiH3SiH2* + H*, 0.05 eV above the given state, which may be short-lived.", "On PET-MAD 15 of 40 starts of Si2H6* on the clean face broke up, so it may split as it lands. Its state is only the lowest that stayed whole."]}, "run_times": ["a search for a fragment's layers with the learned potential PET-MAD (107 atoms): 3,596 s on 16 vCPUs (AMD EPYC).", "anneals by molecular dynamics, and relaxations with a learned potential, and not DFT (101 atoms): 86 s on one shared H100.", "relaxations with a learned potential, and not DFT, 2 runs (101 to 109 atoms): 1 to 2 s each on one shared H100.", "rev-vdW-DF2 relaxation of a slab in our DFT code, 11 runs (101 to 109 atoms): 80 to 529 s each on 16 vCPUs (AMD EPYC, Intel Xeon).", "rev-vdW-DF2 single point on a slab in our DFT code, with a search for lower electronic states, 9 runs (101 to 109 atoms): 29 to 909 s each on 16 vCPUs (AMD EPYC, Intel Xeon).", "a search for a fragment's poses with the learned potential PET-MAD (95 atoms): 325 s on 16 vCPUs (AMD EPYC).", "a search for a fragment's poses among spectators with the learned potential PET-MAD (109 atoms): 1,266 s on 16 vCPUs (Intel Xeon).", "r²SCAN+rVV10 single point on a slab in our DFT code, with a search for lower electronic states, 5 runs (101 to 109 atoms): 152 to 255 s each on 16 vCPUs (AMD EPYC, Intel Xeon).", "optB88-vdW single point on a slab in our DFT code, with a search for lower electronic states, 5 runs (101 to 109 atoms): 52 to 201 s each on 16 vCPUs (AMD EPYC, Intel Xeon).", "RPBE single point on a slab in our DFT code, with a search for lower electronic states, 5 runs (101 to 109 atoms): 27 to 144 s each on 16 vCPUs (AMD EPYC, Intel Xeon).", "rev-vdW-DF2 force constants of an adsorbate by finite differences in our DFT code, 2 runs (109 atoms): 356 to 504 s each on 16 vCPUs (AMD EPYC, Intel Xeon).", "rev-vdW-DF2 relaxation with a molecule's height held in our DFT code, with the learned potential PET-MAD choosing the steps, 2 runs (109 atoms): 103 to 150 s each on 16 vCPUs (AMD EPYC, Intel Xeon)."]}